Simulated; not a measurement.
{"series": "A molecule breaks one of a surface atom's bonds (the etchant: HF; the proton's relay: H₂O; the surface: Si(100)-(2×1), with one H on each dimer atom; the site: 1; the bond: to *Si (a back bond); the atom's end groups: F; the atom's bonds to the solid: 3)", "what_changes": "the strain, in %", "about": "These values are gathered from the members' own records, and the series may have further members that aren't given here. A pair of members is compared in the methods that have both. The methods disagree on it if two put it in opposite orders, each by more than any stated margin, and it's otherwise too close to tell if one is within that margin. Signs are counted likewise. A percentage is null where the mean size is within the margin. Agreement between methods doesn't show that they're right.", "quantities": [{"quantity": "the adsorption energy, in eV", "methods_and_checks": ["Plane-wave PAW DFT on slabs in VASP 6.6.1, with no zero-point terms. A learned potential proposed the structures, r²SCAN+rVV10 converged them, and any other method is a single point on those. Where 17 saddles from the same search were set against experiments, mostly for small molecules on silicon and metals, r²SCAN+rVV10's energy from the gas was off by 0.38 eV on average (70% of their mean size), and too low in 16. Against seven measured activation energies of eliminations from silanes, halodisilanes and germanes in the gas, r²SCAN+rVV10 with zero-point terms was off by 0.18 eV on average (8%), and missed our mark on the changes between like reactions (0.28 eV off, or about 100% of their mean size). On those molecules ωB97M-V (7%) and CCSD(T) (5%) met our marks. The highest step of one atom's removal didn't predict the measured activation energies of eight whole etches of Si and SiO₂, and missed our mark. Three of those, all by halogens or their atoms, had a stage for which no path to a stable product was found, and the other five were off by 0.8 eV on average (about 80%). These checks, and any counts of repeated searches, are from calculations in our DFT code, another code. The quickest 26 of 28 steps that were searched afresh in both codes had the same sort of outcome, though in one a search found only a part of the path. Their r²SCAN+rVV10 barriers and other energies differed by a mean 0.018 eV (under 2%), and by at most 0.05 eV but for two reaction energies (0.13 and 0.28 eV), whose searches probably found different products. The other 2 weren't compared. RPBE has no dispersion term, so can put a state that dispersion binds, as it does a large adsorbed molecule, far too high. The methods' agreement is therefore also counted without it. A value “on a cluster” is a hybrid's on the slab, corrected to the named method on a cluster that is cut from it, and so isn't independent of that hybrid's."], "members": [{"member": "-2", "note": "Its own record lists a doubt. Its path starts with one bond already parted, for which no saddle was located.", "r²SCAN+rVV10": -0.9, "HSE06-D3(BJ)": -0.79, "rev-vdW-DF2": -0.82, "RPBE": -0.23, "ωB97M-V on a cluster": -0.79}, {"member": "2", "note": "Its own record lists a doubt.", "r²SCAN+rVV10": -0.95, "HSE06-D3(BJ)": -0.85, "rev-vdW-DF2": -0.89, "RPBE": -0.34, "ωB97M-V on a cluster": -0.85}], "agreement": {"margin": 0.03, "all methods but RPBE and ωB97M-V on a cluster": {"on_each_member's_sign": {"agree": 2, "disagree": 0}, "on_each_pair's_order": {"agree": 1, "disagree": 0}}, "all methods": {"on_each_member's_sign": {"agree": 2, "disagree": 0}, "on_each_pair's_order": {"agree": 1, "disagree": 0}}, "HSE06-D3(BJ) against r²SCAN+rVV10": {"on_each_member's_sign": {"agree": 2, "disagree": 0}, "on_each_pair's_order": {"agree": 1, "disagree": 0}, "mean_difference": 0.105, "mean_absolute_difference_as_percent_of_the_mean_size": 11.4, "mean_absolute_difference_in_changes_between_members_as_percent_of_their_mean_size": 20.0}, "rev-vdW-DF2 against r²SCAN+rVV10": {"on_each_member's_sign": {"agree": 2, "disagree": 0}, "on_each_pair's_order": {"agree": 1, "disagree": 0}, "mean_difference": 0.07, "mean_absolute_difference_as_percent_of_the_mean_size": 7.6, "mean_absolute_difference_in_changes_between_members_as_percent_of_their_mean_size": 40.0}, "RPBE against r²SCAN+rVV10": {"on_each_member's_sign": {"agree": 2, "disagree": 0}, "on_each_pair's_order": {"agree": 1, "disagree": 0}, "mean_difference": 0.64, "mean_absolute_difference_as_percent_of_the_mean_size": 69.2, "mean_absolute_difference_in_changes_between_members_as_percent_of_their_mean_size": 120.0}, "ωB97M-V on a cluster against r²SCAN+rVV10": {"on_each_member's_sign": {"agree": 2, "disagree": 0}, "on_each_pair's_order": {"agree": 1, "disagree": 0}, "mean_difference": 0.105, "mean_absolute_difference_as_percent_of_the_mean_size": 11.4, "mean_absolute_difference_in_changes_between_members_as_percent_of_their_mean_size": 20.0}}}, {"quantity": "the reaction energy, in eV", "methods_and_checks": ["Plane-wave PAW DFT on slabs in VASP 6.6.1, with no zero-point terms. A learned potential proposed the structures, r²SCAN+rVV10 converged them, and any other method is a single point on those. Where 17 saddles from the same search were set against experiments, mostly for small molecules on silicon and metals, r²SCAN+rVV10's energy from the gas was off by 0.38 eV on average (70% of their mean size), and too low in 16. Against seven measured activation energies of eliminations from silanes, halodisilanes and germanes in the gas, r²SCAN+rVV10 with zero-point terms was off by 0.18 eV on average (8%), and missed our mark on the changes between like reactions (0.28 eV off, or about 100% of their mean size). On those molecules ωB97M-V (7%) and CCSD(T) (5%) met our marks. The highest step of one atom's removal didn't predict the measured activation energies of eight whole etches of Si and SiO₂, and missed our mark. Three of those, all by halogens or their atoms, had a stage for which no path to a stable product was found, and the other five were off by 0.8 eV on average (about 80%). These checks, and any counts of repeated searches, are from calculations in our DFT code, another code. The quickest 26 of 28 steps that were searched afresh in both codes had the same sort of outcome, though in one a search found only a part of the path. Their r²SCAN+rVV10 barriers and other energies differed by a mean 0.018 eV (under 2%), and by at most 0.05 eV but for two reaction energies (0.13 and 0.28 eV), whose searches probably found different products. The other 2 weren't compared. RPBE has no dispersion term, so can put a state that dispersion binds, as it does a large adsorbed molecule, far too high. The methods' agreement is therefore also counted without it. A value “on a cluster” is a hybrid's on the slab, corrected to the named method on a cluster that is cut from it, and so isn't independent of that hybrid's."], "members": [{"member": "-2", "note": "Its own record lists a doubt.", "r²SCAN+rVV10": -0.79, "HSE06-D3(BJ)": -0.56, "rev-vdW-DF2": -0.67, "RPBE": -0.28, "ωB97M-V on a cluster": -0.77}, {"member": "2", "note": "Its own record lists a doubt.", "r²SCAN+rVV10": -0.96, "HSE06-D3(BJ)": -0.74, "rev-vdW-DF2": -0.81, "RPBE": -0.43, "ωB97M-V on a cluster": -0.96}], "agreement": {"margin": 0.03, "all methods but RPBE and ωB97M-V on a cluster": {"on_each_member's_sign": {"agree": 2, "disagree": 0}, "on_each_pair's_order": {"agree": 1, "disagree": 0}}, "all methods": {"on_each_member's_sign": {"agree": 2, "disagree": 0}, "on_each_pair's_order": {"agree": 1, "disagree": 0}}, "HSE06-D3(BJ) against r²SCAN+rVV10": {"on_each_member's_sign": {"agree": 2, "disagree": 0}, "on_each_pair's_order": {"agree": 1, "disagree": 0}, "mean_difference": 0.225, "mean_absolute_difference_as_percent_of_the_mean_size": 25.7, "mean_absolute_difference_in_changes_between_members_as_percent_of_their_mean_size": 5.9}, "rev-vdW-DF2 against r²SCAN+rVV10": {"on_each_member's_sign": {"agree": 2, "disagree": 0}, "on_each_pair's_order": {"agree": 1, "disagree": 0}, "mean_difference": 0.135, "mean_absolute_difference_as_percent_of_the_mean_size": 15.4, "mean_absolute_difference_in_changes_between_members_as_percent_of_their_mean_size": 17.6}, "RPBE against r²SCAN+rVV10": {"on_each_member's_sign": {"agree": 2, "disagree": 0}, "on_each_pair's_order": {"agree": 1, "disagree": 0}, "mean_difference": 0.52, "mean_absolute_difference_as_percent_of_the_mean_size": 59.4, "mean_absolute_difference_in_changes_between_members_as_percent_of_their_mean_size": 11.8}, "ωB97M-V on a cluster against r²SCAN+rVV10": {"on_each_member's_sign": {"agree": 2, "disagree": 0}, "on_each_pair's_order": {"agree": 1, "disagree": 0}, "mean_difference": 0.01, "mean_absolute_difference_as_percent_of_the_mean_size": 1.1, "mean_absolute_difference_in_changes_between_members_as_percent_of_their_mean_size": 11.8}}}]}